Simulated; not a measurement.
{"formula": "Pd(IO3)2", "space_group": "Pbca", "property": "an insulator's gap by self-consistent GW, with excitons in the screening", "method": {"name": "QSGW with the vertex, starting from the crystal as relaxed in r²SCAN+rVV10", "program": "VASP 6.6.1; our DFT code", "as_run": ["QSGW with the vertex, by VASP on top of our DFT code's G₀W₀, on the structure that r²SCAN+rVV10 relaxed in our DFT code, without spin–orbit coupling or phonons. Starting from HSE06, the levels and orbitals are iterated in both G and the screening, first plainly and then with the attraction between electrons and holes in the screening."], "in_general": "Quasiparticle self-consistent GW, with a vertex that adds the attraction between electrons and holes to its screening, and so removes most of plain QSGW's excess. A like method missed measured gaps by 0.3 eV on average over 101 crystals (Großmann and colleagues, 2025). Spin–orbit coupling and phonons, which both narrow gaps, are left out. Our DFT code calculates the first step and VASP the further cycles. Our own scripts extrapolate the first step in plane waves and k-points, add the cycles' change, corrected for their coarse mesh, and interpolate onto denser bands.", "caveats": ["The vertex's step is from 2 k-points, with 120 filled bands and 41 empty ones. The numerical error is about ±0.52 eV, its largest part from the vertex's bands and cycles."]}, "notes": ["QSGW with the vertex, by VASP on top of our DFT code's G₀W₀, on the structure that r²SCAN+rVV10 relaxed in our DFT code, without spin–orbit coupling or phonons. Starting from HSE06, the levels and orbitals are iterated in both G and the screening, first plainly and then with the attraction between electrons and holes in the screening.", "The attraction between electrons and holes makes the electrons screen more strongly, and that is what narrows the gap."], "values": {"band_gap_by_QSGW_with_the_vertex_in_eV": null, "least_direct_gap_by_QSGW_with_the_vertex_in_eV": null}, "structure": {"cell": {"a": 5.858, "b": 5.947, "c": 14.876}, "sites": [["Pd", "4a", 0, 0, 0], ["I", "8c", 0.0355, 0.076, 0.3482], ["O", "8c", 0.1178, 0.6764, 0.6054], ["O", "8c", 0.1849, -0.0138, 0.4495], ["O", "8c", 0.2429, 0.7216, 0.2853]], "relaxed_in": "r²SCAN+rVV10", "starting_structure": "a measured one from the Crystallography Open Database"}, "notes_on_the_results": {"notes": ["Band gap by QSGW with the vertex: not settled. It is roughly 3.5 eV, but the error is too large to count it.", "Between the two edge states HSE06 gives a gap of 2.86 eV, one step of GW from it gives 3.60, QSGW gives 4.07 and QSGW with the vertex gives 3.49.", "Spin–orbit coupling narrows r²SCAN's gap by 0.04 eV, which isn't included."]}, "run_times": {"this_calculation": ["Our DFT code, G₀W₀@HSE06 quasiparticle energies with their ground state (36 atoms, 4 k-points, 1,353 bands, 100 eV screening cutoff): 2.7 min on 16 vCPUs (AMD EPYC).", "Our DFT code, G₀W₀@HSE06 quasiparticle energies with their ground state (36 atoms, 16 k-points, 1,353 bands, 100 eV screening cutoff): 87 s on 60 vCPUs (AMD EPYC).", "Our DFT code, G₀W₀@r²SCAN quasiparticle energies with their ground state, 2 runs (36 atoms, 2 k-points): 80 s (1,353 bands, 100 eV screening cutoff) and 2.2 min (1,442 bands, 105 eV screening cutoff) on 4 vCPUs (Intel Xeon).", "Our DFT code, G₀W₀@r²SCAN quasiparticle energies with their ground state (36 atoms, 2 k-points, 2,670 bands, 165 eV screening cutoff): 71 s on 16 vCPUs (AMD EPYC).", "Our DFT code, G₀W₀@r²SCAN quasiparticle energies with their ground state (36 atoms, 2 k-points, 5,110 bands, 260 eV screening cutoff): 2.6 min on 60 vCPUs (AMD EPYC).", "Our DFT code, r²SCAN+rVV10 single point with band energies (36 atoms, 18 k-points, bands at 5 k-points): 13 s on 16 vCPUs (Intel Xeon).", "Our DFT code, r²SCAN single point (36 atoms, 18 k-points): 19 s on 4 vCPUs (AMD EPYC).", "Our DFT code, r²SCAN single point (36 atoms, 80 k-points): 33 s on 16 vCPUs (Intel Xeon).", "Our DFT code, r²SCAN single point with band energies, 3 runs (36 atoms, 18 k-points): from 10 s (bands at 10 k-points) to 27 s (bands at 50 k-points) on 16 vCPUs, summing to 51 s.", "Our DFT code, r²SCAN+SOC single point with band energies (36 atoms, 18 k-points, with a search for the band edges over many further k-points): 55 s on 16 vCPUs (AMD EPYC)."]}}